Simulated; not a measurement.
{"formula": "ZrPdPtAu", "space_group": "I-4m2", "property": "electric field gradients and quadrupole couplings", "method": {"name": "r²SCAN", "program": "our DFT code", "known_error": "These runs use's own PAW data, which differ from the ground state's."}, "notes": ["The gradients are for atoms at rest. Vzz is the tensor's principal value of largest size. A coupling is the size of eQVzz/h, for the isotope's tabulated quadrupole moment Q (Stone, IAEA, INDC(NDS)-0833, 2021).", "Spin–orbit coupling is left out, which can move the gradients at and beside Pt and Au. In our tests it moved some heavy elements' by next to nothing, and Bi's in Bi₂Se₃ by over half."], "caution": "Some of these results are doubtful; see the notes after them.", "structure": {"cell": {"a": 4.079, "c": 8.079}, "sites": [["Zr", "2a", 0, 0, 0], ["Pd", "2c", 0, 0.5, 0.25], ["Pt", "2d", 0, 0.5, 0.75], ["Au", "2b", 0, 0, 0.5]], "relaxed_in": "r²SCAN", "starting_structure": "a calculated one from the Alexandria database"}, "values": {"sites": {"Zr": {"Vzz_1e21_V_per_m2": -2.43, "asymmetry": 0.0, "isotope": "91Zr", "quadrupole_coupling_size_MHz": 10.4, "highest_NQR_line_MHz": 3.11}, "Pd": {"Vzz_1e21_V_per_m2": 1.89, "asymmetry": 0.0, "isotope": "105Pd", "quadrupole_coupling_size_MHz": 30.1, "highest_NQR_line_MHz": 9.03}, "Pt": {"Vzz_1e21_V_per_m2": null}, "Au": {"Vzz_1e21_V_per_m2": -19.4, "asymmetry": 0.0, "Vzz_axis": "along c", "isotope": "197Au", "quadrupole_coupling_size_MHz": 256, "highest_NQR_line_MHz": 128}}}, "ground_state": {"method": "r²SCAN", "program": "our DFT code", "energy_above_hull_meV_per_atom": 9, "magnetic_order": "none"}, "notes_on_the_results": {"notes": ["In 10²¹ V/m², Vzz comes out as −0.52 (asymmetry 0.00) at Pt. That isn't given as a value, since it changes much with the k-points.", "By Löwdin's projections in our DFT code, Au's d orbitals hold 9.60 electrons, and dxy + dx²−y² − (dxz + dyz)/2 − dz² is −0.06, with z along the axis of Vzz. These counts move charge from anions to cations, so they compare only between sites with like neighbours, and to about 0.03 electron. A positive imbalance makes Vzz more positive, but uneven p orbitals, which aren't counted, often outweigh it.", "The gradient at Pd is what is left of large parts that cancel. In our repeats of gradients over 0.3 × 10²¹ V/m² that passed our other checks, our DFT code's and VASP's sizes differed by over a quarter at 3 of 36 sites of Pd.", "The gradient at Au is less sure than the known error says. Those of linear gold(I) were 11 to 38% too small, and those of square-planar gold(III) up to 1.9 mm/s off, most of all where the measured one is near zero.", "At Zr and Pd, a coarser mesh of k-points may change the gradient by up to a quarter, or by 0.04 × 10²¹ V/m² where it is small."]}, "run_times": {"this_property": ["Our DFT code, r²SCAN single point with electric field gradients (4 atoms, 16,000 k-points): 1.9 min on 4 vCPUs (Intel Xeon).", "Our DFT code, r²SCAN single point with electric field gradients on a coarser k-mesh as a check (4 atoms, 5,488 k-points): 50 s on 4 vCPUs (Intel Xeon).", "Our DFT code, r²SCAN single point (4 atoms, 3,456 k-points): 36 s on 4 vCPUs (AMD EPYC).", "Together these used 13 vCPU-minutes."]}}